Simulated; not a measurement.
{"formula": "CsKU2O7", "space_group": "P4/mmm", "property": "spin–orbit splittings at the band edges", "method": {"name": "r²SCAN with spin–orbit coupling", "program": "dft", "known_error": "In our tests on 11 semiconductors with no atom heavier than tellurium, r²SCAN's split-off energies were typically 5% under the measured ones (in Carrier and Wei, arXiv:cond-mat/0403409), while its gaps are usually too narrow, and its spin splittings have had only one test against measurement (Sakano et al., arXiv:1205.3005)."}, "notes": ["The bands, and so the gap, were made self-consistent with spin–orbit coupling, with no atom moved.", "The crystal has an inversion, which with time reversal keeps every level twofold, so no band's spins are split.", "The remaining notes are on the crystal's structure and ground state.", "Where empty 5f levels set the gap, that in r²SCAN can be far narrower than a hybrid functional's, and we haven't tested it against measurement.", "With spin–orbit coupling a gap in r²SCAN is usually too narrow, so it needn't be nearer the real one than the gap without."], "structure": {"cell": {"a": 4.259, "c": 10.942}, "sites": [["Cs", "1a", 0, 0, 0], ["K", "1b", 0, 0, 0.5], ["U", "2h", 0.5, 0.5, 0.3056], ["O", "1d", 0.5, 0.5, 0.5], ["O", "2h", 0.5, 0.5, 0.1343], ["O", "4i", 0, 0.5, 0.3174]], "relaxed_in": "r²SCAN", "starting_structure": "a calculated one from the Alexandria database"}, "values": {"r²SCAN_gap_without_the_coupling_eV": 1.87, "r²SCAN_gap_with_the_coupling_eV": 1.31, "valence_top_at": "Γ", "conduction_bottom_at": "M", "valence_spin_splitting_meV": 0, "valence_spin_splitting_coefficient_α_eV_Å": 0, "conduction_spin_splitting_meV": 0, "conduction_spin_splitting_coefficient_α_eV_Å": 0}, "ground_state": {"method": "r²SCAN", "program": "dft", "energy_above_hull_meV_per_atom": 34, "magnetic_order": "none"}, "notes_on_the_results": {"notes": ["Without the coupling, neither edge is a threefold level that lies clear of the other bands, so no split-off energy is given."]}, "run_times": {"this_property": ["r²SCAN+SOC single point with band energies (11 atoms, 64 k-points, with a search for the band edges over many further k-points): 20 s on 16 vCPUs (Intel Xeon)."]}}